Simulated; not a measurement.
{"formula": "LiAlSi2O6", "space_group": "P2_1/c", "property": "orbital make-up of the electronic states", "method": {"name": "r²SCAN, with Löwdin's projections of the states", "program": "our DFT code", "known_error": "In our tests on 61 crystals, our DFT code and VASP agreed within 0.05 eV on a centre and 1 point on a share nine times in ten, but another choice of orbitals often changes a share by 10 to 60% of itself, and typically moves a centre by 0.1 eV, or by 0.3 for an early metal's d and 0.7 for a metal's p."}, "notes": ["Our DFT code projects the states on free atoms' orbitals, made orthogonal by Löwdin's method, and our own script averages over energy, so counts and shares are approximate.", "A shell's centre is the mean energy of the middle 80% of its filled states, over all its element's atoms, and its marks are the means around their 10% and 90% points. Its count includes its share of the bonds, so a formally empty shell has one too.", "What a shell has below the lowest energy that is counted, as in the 2s bands of N, O and F, is left out, so its count can be short.", "Energies are from the valence-band top, and states are counted down to −12 eV. A shell may have gaps between its marks, so its centre is a mean and needn't be a level. Weight in a distant band can pull a mark far out, and the centre too.", "The shares of the highest filled and the lowest empty state are means over any states that are degenerate with them. Those within 0.3 eV can differ, since a flatter band nearby can outweigh that state.", "The remaining notes are on the crystal's structure and ground state.", "The gap in r²SCAN is typically 20 to 30% too narrow, by our tests."], "caution": "Some of these results are doubtful; see the notes after them.", "structure": {"cell": {"a": 9.076, "b": 8.437, "c": 5.166, "beta": 102.69}, "sites": [["Li", "4e", 0.2485, 0.0136, 0.4824], ["Al", "4e", 0.2499, 0.6548, 0.4784], ["Si", "4e", 0.0484, 0.1577, 0.8086], ["Si", "4e", 0.453, 0.1574, 0.2249], ["O", "4e", 0.1079, 0.2195, 0.1113], ["O", "4e", 0.1219, 0.5108, 0.2761], ["O", "4e", 0.1375, 0.669, 0.7565], ["O", "4e", 0.3616, 0.67, 0.2023], ["O", "4e", 0.3826, 0.515, 0.6721], ["O", "4e", 0.3912, 0.2211, 0.48]], "relaxed_in": "r²SCAN", "starting_structure": "a calculated one from the Materials Project"}, "values": {"filled_shells": {"Al 3p": {"electrons_per_atom": 0.7, "centre_eV": -4.17, "lower_mark_eV": -6.1, "upper_mark_eV": -2.0}, "Si 3p": {"electrons_per_atom": 0.9, "centre_eV": -4.59, "lower_mark_eV": -6.6, "upper_mark_eV": -1.9}, "O 2p": {"electrons_per_atom": 5.2, "centre_eV": -2.76, "lower_mark_eV": -6.2, "upper_mark_eV": -0.6}}, "shares_within_0.3_eV_of_the_valence_band_top_percent": {"O 2p": 97, "Si 3p": 1, "the rest": 2}, "shares_within_0.3_eV_of_the_conduction_band_bottom_percent": {"O 2p": 3, "Si 3p": 1, "Al 3p": 1, "the rest": 95}, "shares_of_the_highest_filled_state_percent": {"O 2p": 98, "the rest": 1}, "shares_of_the_lowest_empty_state_percent": {"O 2p": 1, "Si 3p": 1, "the rest": 98}}, "ground_state": {"method": "r²SCAN", "program": "our DFT code", "energy_above_hull_meV_per_atom": 7, "magnetic_order": "none"}, "notes_on_the_results": {"notes": ["The rest of the states lies in shells that aren't named, such as most elements' outer s, or in no orbital, as between the atoms. At the conduction-band bottom it is so large that the named shells are a poor description. Most metals' empty p shells aren't projected on, so their neighbours' counts and shares take in part of that weight."]}, "run_times": {"this_property": ["Our DFT code, r²SCAN single point with density of states (40 atoms, 45 k-points, 539-point k-mesh for the density of states): 52 s on 16 vCPUs (AMD EPYC)."]}}